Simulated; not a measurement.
{"property": "migration barrier of a dopant or an impurity", "host": "AlN", "host_structure": "wurtzite", "guest": "Cl", "defect": "interstitial Cl", "charge": -1, "unpaired_electrons": 0, "choice_of_charge": "A rough first look in r²SCAN tried the charges +1 and −1. This one was taken as the lowest of those over part of the gap. It needn't be the stable one at a given Fermi level.", "definition": "The highest point of the lowest path that was found on which the guest can travel without end in at least one direction, counted from the defect's lowest form (a form is a relaxed local minimum), at a fixed charge and spin. As for diffusion in equilibrium, the path needn't pass through that form, though a guest that starts there has to get out of it first. The guest may take a host atom's site while that atom stays beside it (within 3.3 Å for the lowest form, unless the path has a lower one, and about 4.7 Å on the way, or 0.3 Å more in the larger cell). It leaves out the energy to form the defect, and any trapping at others.", "method": "Plane-wave PAW DFT in our DFT code, on the host's r²SCAN lattice, with the supercell fixed and all atoms free. Forms were relaxed from many starts and joined by climbing-image elastic bands, in r²SCAN at 420 eV, in 96 sites with one mean-value k-point. The search then went on from its low forms and hops in 300 sites with the Γ point. In all it took 99 relaxations and 87 bands in r²SCAN. r²SCAN's barrier is from single points on the deciding structures, at 520 eV with one mean-value k-point. HSE06's adds to each of those the change from r²SCAN to HSE06 in the 96-site cell, where both relaxed the forms and the bands. HSE06 had no search of its own. The barrier has no spin polarisation. Single points at 420 eV, with the searches' k-points, then tested the lowest form and the highest saddle against r²SCAN's triplet and, if that lay under 2.5 eV above, against a start with opposite spins. Warnings about magnetism can come from those. A charged cell has a uniform background, and no correction, which would nearly cancel in a barrier. There is no zero-point, thermal, spin–orbit or added dispersion term.", "known_errors": "Against measured barriers of interstitials, r²SCAN missed 13 in covalent semiconductors, mostly silicon, by 0.11 eV on average (at worst 0.75 too low); 5 of H, Li and He in TiO₂, SnO₂ and In₂O₃ by 0.42 eV on average (at worst 1.15 too low); and 10 loosely measured ones, most in nitrides, by 0.43 eV on average (at worst 1.15 too low). HSE06 did about as well. None was of a halogen or in HfO₂, ZrO₂ or Al₂O₃, and a measured barrier can include trapping or be along a harder direction. The search can miss a lower form or path. A second one, with other random starts and twice the effort, moved 3 of 97 barriers by over 0.1 eV. VASP, on the same structures, came within 0.02 eV of 18 r²SCAN barriers of closed-shell defects in hosts with a gap, on average, and 0.11 at worst.", "doubts": ["Some of these results are doubtful; see the notes after them."], "migration_barrier_eV": {"r2SCAN": 1.12, "HSE06": 1.12}, "r2SCAN_barrier_is_for_travel": "within the (0 0 1) plane", "directions": {"about": "These are r²SCAN's as relaxed, and those by extent count from form A. Directions and planes are in the conventional cell, and stand for their equivalents, which together may span more dimensions than one path does. All but the lowest had a lighter search, and so are upper bounds.", "r2SCAN_barriers_by_extent_of_travel_eV": {"within the (0 0 1) plane": 1.11, "in all three dimensions": 2.23}}, "path": {"about": "Structures and energies here are r²SCAN's as relaxed, before the final single points, and energies count from form A. A letter stands for all of a form's copies by symmetry, and a hop may be taken either way. Up to five of the lowest forms are listed, with those on the path. Other atoms than those named may lie well off their sites.", "forms": {"A": {"r2SCAN_energy_eV": 0.0, "is": "Cl between the sites. Nearest to the guest are 1 Al at 2.05 Å, 1 N at 2.31 Å, 4 Al at 2.35 to 2.54 Å and 2 N at 2.52 Å."}, "B": {"r2SCAN_energy_eV": 0.92, "is": "Cl 0.7 Å from a site of N, with a displaced N atom 2.3 Å from it. Nearest to the guest are 1 Al at 2.02 Å, 1 N at 2.30 Å and 3 Al at 2.36 to 2.42 Å."}, "C": {"r2SCAN_energy_eV": 1.11, "is": "Cl between the sites. Nearest to the guest are 3 Al at 2.19 to 2.22 Å, 3 N at 2.45 to 2.48 Å, 1 Al at 2.56 Å and 1 N at 2.69 Å."}, "D": {"r2SCAN_energy_eV": 1.29, "is": "Cl 0.6 Å from a site of N, with a displaced N atom 2.4 Å from it. Nearest to the guest are 2 Al at 2.15 to 2.16 Å, 1 N at 2.42 Å and 2 Al at 2.60 to 2.62 Å."}, "E": {"r2SCAN_energy_eV": 2.19, "is": "Cl between the sites. Nearest to the guest are 6 Al at 2.15 to 2.34 Å, 3 N at 2.30 Å and at least 3 N at 2.56 to 2.57 Å."}}, "hops": [{"hop": 1, "between": ["C", "A"], "largest_moves": "Cl by 0.9 Å, N by 0.8 Å and Al by 0.7 Å", "r2SCAN_energies_along_it_eV": [1.11, 1.11, 0.89, 0.31, 0.0], "is_the_highest": true}, {"hop": 2, "between": ["A", "A"], "largest_moves": "Cl by 1.5 Å", "r2SCAN_energies_along_it_eV": [0.0, 0.1, 0.1, 0.05, 0.0]}], "a_sequence_of_hops_that_repeats": [1, 1, 2], "at_the_highest_saddle": "Nearest to the guest are 3 Al at 2.19 to 2.22 Å, 3 N at 2.45 to 2.48 Å, 1 Al at 2.56 Å and 1 N at 2.69 Å."}, "r2SCAN_as_relaxed_by_sites_in_the_supercell_eV": {"96": 0.79, "300": 1.11, "96, for the larger cell's form and saddle": 0.79}, "structures": {"about": "The cells are the host's r²SCAN ones. The atoms are those within 4.5 Å of the guest, in Å from it, as r²SCAN relaxed them. The saddle needn't lie beside the lowest form.", "space_group": "P6_3mc (186)", "conventional_cell_ang": [[3.107, 0.0, 0.0], [-1.553, 2.69, 0.0], [0.0, 0.0, 4.978]], "supercell_ang": [[0.0, 0.0, 14.935], [15.533, 0.0, 0.0], [-7.767, 13.452, 0.0]], "lowest_form": ["Cl 0.00 0.00 0.00", "Al 0.69 0.40 -1.89", "N 0.82 0.48 2.10", "Al 0.73 -1.36 1.77", "Al -0.82 1.31 1.77", "N 0.78 -1.55 -1.82", "N -0.95 1.45 -1.82", "Al -0.78 -2.23 -0.92", "Al -2.33 0.44 -0.92", "N -0.83 -2.31 1.05", "N -2.42 0.44 1.04", "N 2.30 1.33 -1.65", "N -2.37 -1.36 -1.53", "Al -2.38 -1.37 1.61", "Al 2.35 1.36 1.81", "N 2.25 -2.24 0.98", "N -0.82 3.07 0.98", "Al 2.26 -2.27 -0.95", "Al -0.83 3.09 -0.95", "Al 3.79 0.42 -0.92", "Al 2.26 3.07 -0.92", "N 3.81 0.44 1.00", "N 2.29 3.08 1.00", "Al 0.75 -1.53 -3.63", "Al -0.95 1.41 -3.63", "N 0.73 0.42 -3.94", "N 0.73 -1.52 3.67", "N -0.95 1.39 3.67", "Al 0.76 0.44 3.96", "Al 3.80 -1.36 1.59", "Al 0.73 3.97 1.59", "N 3.83 -1.37 -1.52", "N 0.73 4.00 -1.52", "Al -2.38 -1.37 -3.43", "N -0.83 -4.06 -1.50", "N -3.93 1.31 -1.50", "Al -0.84 -4.08 1.60", "Al -3.95 1.32 1.60", "N -2.39 -1.38 3.52", "Al 2.39 1.38 -3.54"], "highest_saddle": ["Cl 0.00 0.00 0.00", "Al -0.99 -1.10 -1.61", "Al 0.49 1.45 -1.57", "Al -1.02 0.62 1.87", "N -1.21 0.74 -1.99", "N -1.04 -1.26 1.85", "N 0.60 1.57 1.82", "Al 2.09 -1.17 -0.90", "N 2.16 -1.21 1.05", "N 0.59 -2.12 -1.67", "N 2.16 0.60 -1.66", "Al 0.59 -2.10 1.75", "Al 2.15 0.59 1.75", "N -2.52 1.49 0.99", "Al -2.56 1.51 -0.96", "N -2.56 -2.07 -1.57", "N 0.54 3.30 -1.56", "Al -2.60 -2.12 1.74", "Al 0.56 3.36 1.73", "N -1.07 0.66 3.76", "Al 0.55 -3.85 -0.92", "Al -1.10 0.67 -3.79", "N 0.56 -3.85 0.99", "Al 3.64 1.50 -0.92", "N 3.65 1.49 0.99", "Al 0.62 -2.13 -3.54", "Al 2.18 0.58 -3.53", "Al -1.02 -1.24 3.89", "Al 0.59 1.55 3.89", "N 0.68 -2.15 3.65", "N 2.23 0.54 3.64", "N -1.00 -1.22 -4.02", "Al -4.09 -1.17 -0.90", "N 0.59 1.53 -4.03", "N -4.10 -1.19 1.00", "Al -1.00 4.18 -0.90", "Al -4.08 0.60 1.59", "N -0.99 4.19 1.00", "N -4.13 0.62 -1.52", "Al -2.54 3.28 1.59", "N -2.57 3.32 -1.52", "N 3.66 -2.08 -1.50"]}, "notes_on_the_results": {"doubts": ["r²SCAN's barrier changed by +0.32 eV from the smaller supercell to the larger, so it may not be converged in the cell's size."]}, "warnings_in_any_run_including_those_set_aside": {"cutoff_below_recommended": "The cutoff of 420 eV is below the recommended 500 eV.", "neb_end_point": "The last end point is at least 0.009 eV higher than another geometry on the same side of the energy maximum, so the barrier from this end point is underestimated.", "barrier_in_doubt": "The path is highest at an end point, so it has no barrier, to the accuracy of force_tolerance.", "lost_moment": "An atom or the cell lost its initial magnetic moment."}, "run_times": ["a first look at one charge, with several r²SCAN relaxations side by side, in our DFT code (97 atoms): 125 s on 16 vCPUs (AMD EPYC).", "a stretch of the search, which is many r²SCAN relaxations and elastic bands, in our DFT code, 3 runs (97 to 301 atoms): 1,716 to 3,162 s each on 16 vCPUs (AMD EPYC).", "r²SCAN single point, in our DFT code, 2 runs (97 atoms): 14 s each on 16 vCPUs (AMD EPYC).", "r²SCAN single point, at the higher cutoff and on the finer mesh, in our DFT code, 2 runs (301 atoms): 48 to 58 s each on 16 vCPUs (AMD EPYC).", "relaxations in r²SCAN and then in HSE06, in our DFT code (97 atoms): 61 s on 16 vCPUs (AMD EPYC).", "elastic bands in r²SCAN and then in HSE06, with their ends' relaxations, in our DFT code (97 atoms): 162 s on 16 vCPUs (AMD EPYC).", "HSE06 single point, in our DFT code (97 atoms): 36 s on 16 vCPUs (AMD EPYC).", "r²SCAN single points that test a closed shell against spin-polarised states, in our DFT code, 3 runs (97 to 301 atoms): 39 to 113 s each on 16 vCPUs (AMD EPYC)."]}